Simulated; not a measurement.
{"formula": "Hg2MoO4", "space_group": "P2_1/c", "property": "orbital make-up of the electronic states", "method": {"name": "r²SCAN+rVV10, with Löwdin's projections of the states", "program": "our DFT code", "known_error": "In our tests on 61 crystals, our DFT code and VASP agreed within 0.05 eV on a centre and 1 point on a share nine times in ten, but another choice of orbitals often changes a share by 10 to 60% of itself, and typically moves a centre by 0.1 eV, or by 0.3 for an early metal's d and 0.7 for a metal's p."}, "notes": ["Our DFT code projects the states on free atoms' orbitals, made orthogonal by Löwdin's method, and our own script averages over energy, so counts and shares are approximate.", "A shell's centre is the mean energy of the middle 80% of its filled states, over all its element's atoms, and its marks are the means around their 10% and 90% points. Its count includes its share of the bonds, so a formally empty shell has one too.", "What a shell has below the lowest energy that is counted, as in the 2s bands of N, O and F, is left out, so its count can be short.", "Energies are from the valence-band top, and states are counted down to −12 eV, or −17 for Hg 5d. A shell may have gaps between its marks, so its centre is a mean and needn't be a level. Weight in a distant band can pull a mark far out, and the centre too.", "The shares of the highest filled and the lowest empty state are means over any states that are degenerate with them. Those within 0.3 eV can differ, since a flatter band nearby can outweigh that state.", "These states are calculated without spin–orbit coupling, which would split Hg 5d.", "The remaining notes are on the crystal's structure and ground state.", "The gap in r²SCAN+rVV10 is typically 20 to 30% too narrow, by our tests."], "caution": "Some of these results are doubtful; see the notes after them.", "structure": {"cell": {"a": 5.149, "b": 8.934, "c": 10.768, "beta": 101.25}, "sites": [["Hg", "4e", 0.0595, 0.2091, 0.4193], ["Hg", "4e", 0.157, 0.6201, 0.4404], ["Mo", "4e", 0.4712, 0.5472, 0.7825], ["O", "4e", 0.1971, 0.0804, 0.2753], ["O", "4e", 0.2841, 0.0105, 0.5848], ["O", "4e", 0.3547, 0.7299, 0.7938], ["O", "4e", 0.3963, 0.0435, 0.8597]], "relaxed_in": "r²SCAN+rVV10", "starting_structure": "a calculated one from the Materials Project"}, "values": {"filled_shells": {"Hg 5d": {"electrons_per_atom": 9.9, "centre_eV": -5.62, "lower_mark_eV": -6.9, "upper_mark_eV": -3.9}, "Mo 4d": {"electrons_per_atom": 3.4, "centre_eV": -4.82, "lower_mark_eV": -6.3, "upper_mark_eV": -3.4}, "O 2p": {"electrons_per_atom": 4.8, "centre_eV": -3.3, "lower_mark_eV": -6.0, "upper_mark_eV": -1.7}}, "shares_within_0.3_eV_of_the_valence_band_top_percent": {"O 2p": 38, "Hg 5d": 5, "Mo 4d": 2, "the rest": 56}, "shares_within_0.3_eV_of_the_conduction_band_bottom_percent": {"Mo 4d": 28, "O 2p": 14, "Hg 5d": 3, "the rest": 55}, "shares_of_the_highest_filled_state_percent": {"O 2p": 39, "Hg 5d": 4, "Mo 4d": 1, "the rest": 55}, "shares_of_the_lowest_empty_state_percent": {"Mo 4d": 28, "O 2p": 15, "Hg 5d": 2, "the rest": 55}}, "ground_state": {"method": "r²SCAN+rVV10", "program": "our DFT code", "energy_above_hull_meV_per_atom": 20, "magnetic_order": "none"}, "notes_on_the_results": {"notes": ["The rest of the states lies in shells that aren't named, such as most elements' outer s, or in no orbital, as between the atoms. At the valence-band top and conduction-band bottom it is so large that the named shells are a poor description. Most metals' empty p shells aren't projected on, so their neighbours' counts and shares take in part of that weight.", "The remaining notes are on the crystal's structure and ground state.", "The crystal lies 20 meV per atom above another structure of this formula, one from the Materials Project in space group C2/c."]}, "run_times": {"this_property": ["Our DFT code, r²SCAN+rVV10 single point with density of states (28 atoms, 45 k-points, 462-point k-mesh for the density of states): 78 s on 16 vCPUs (AMD EPYC)."]}}